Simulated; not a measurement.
{"series": "the step X–H + H₂S → X–SH + H₂ (X is the site's own atom), at the dangling bonds in a stack of SiO₂ on Si(001) (model 2)", "what_changes": "the site", "about": "These values are gathered from the members' own records, and the series may have further members that aren't given here. A pair of members is compared in the methods that have both. The methods disagree on it if two put it in opposite orders, each by more than any stated margin, and it's otherwise too close to tell if one is within that margin. Signs are counted likewise. A percentage is null where the mean size is within the margin. Agreement between methods doesn't show that they're right.", "quantities": [{"quantity": "the barrier from the start, in eV", "methods_and_checks": ["Plane-wave PAW DFT, with waves that fade out about a cutoff of 510 eV and end at 561, the one k-point (¼, ¼, ¼) and 0.01 eV of Gaussian smearing. A learned potential proposed each route, and r²SCAN and HSE06 each relaxed its ends and its elastic band, unless a member's note says otherwise. The other hybrids are single points on HSE06's path, and the other functionals on r²SCAN's. Each member has its own lowest route, so the partner atoms can differ, as well as what the series changes. A route has a start and an end. Each is this route's own local minimum, with the reactants or the products side by side, and their lowest form can lie well under it. Against 10 measured activation energies of H₂'s reaction with dangling bonds and of the H's loss, with zero-point terms, HSE06 was 0.35 eV off on average (16% of their size). That missed our marks, but beat predicting no change between like cases. The others' mean misses were: HISS 0.36 eV (17%), r²SCAN 0.39 eV (18%). At the Si and Ge of a channel, its barriers counted from H₂ in the gas were on average 0.33 eV too low (21%), and its energies to free an H atom 0.48 eV too high (18%). Some of the measured barriers count from H₂ dissolved in the oxide, which could move that first error by 0.1 eV (6%) either way. Those are all in Si, SiGe, SiC or SiO₂, and no other material's, passivant's or step's energy was checked."], "members": [{"member": "a dangling bond on Si, backed by three O, at H141, 2.6 Å into the amorphous SiO₂ from interface 1, Si(001) under SiO₂", "note": "In HSE06 the path passes a well of at least 0.51 eV, so it is more than one step, and only one of its tops was climbed.", "HSE06": 2.51, "HISS": 2.63, "r²SCAN": 2.51, "r²SCAN+rVV10": 2.52, "RPBE": 2.61}, {"member": "a dangling bond on Si, backed by two O and one Si, at H134, 0.9 Å into the amorphous SiO₂ from interface 1, Si(001) under SiO₂", "HSE06": 1.74, "HISS": 1.97, "r²SCAN": 1.67, "r²SCAN+rVV10": 1.66, "RPBE": 1.56}], "agreement": {"margin": 0.05, "all methods": {"on_each_member's_sign": {"agree": 2, "disagree": 0}, "on_each_pair's_order": {"agree": 1, "disagree": 0}}, "HISS against HSE06": {"on_each_member's_sign": {"agree": 2, "disagree": 0}, "on_each_pair's_order": {"agree": 1, "disagree": 0}, "mean_difference": 0.175, "mean_absolute_difference_as_percent_of_the_mean_size": 8.2, "mean_absolute_difference_in_changes_between_members_as_percent_of_their_mean_size": 14.3}, "r²SCAN against HSE06": {"on_each_member's_sign": {"agree": 2, "disagree": 0}, "on_each_pair's_order": {"agree": 1, "disagree": 0}, "mean_difference": -0.035, "mean_absolute_difference_as_percent_of_the_mean_size": 1.6, "mean_absolute_difference_in_changes_between_members_as_percent_of_their_mean_size": 9.1}, "r²SCAN+rVV10 against HSE06": {"on_each_member's_sign": {"agree": 2, "disagree": 0}, "on_each_pair's_order": {"agree": 1, "disagree": 0}, "mean_difference": -0.035, "mean_absolute_difference_as_percent_of_the_mean_size": 2.1, "mean_absolute_difference_in_changes_between_members_as_percent_of_their_mean_size": 11.7}, "RPBE against HSE06": {"on_each_member's_sign": {"agree": 2, "disagree": 0}, "on_each_pair's_order": {"agree": 1, "disagree": 0}, "mean_difference": -0.04, "mean_absolute_difference_as_percent_of_the_mean_size": 6.6, "mean_absolute_difference_in_changes_between_members_as_percent_of_their_mean_size": 36.4}}}, {"quantity": "the reverse barrier, in eV", "methods_and_checks": ["Plane-wave PAW DFT, with waves that fade out about a cutoff of 510 eV and end at 561, the one k-point (¼, ¼, ¼) and 0.01 eV of Gaussian smearing. A learned potential proposed each route, and r²SCAN and HSE06 each relaxed its ends and its elastic band, unless a member's note says otherwise. The other hybrids are single points on HSE06's path, and the other functionals on r²SCAN's. Each member has its own lowest route, so the partner atoms can differ, as well as what the series changes. A route has a start and an end. Each is this route's own local minimum, with the reactants or the products side by side, and their lowest form can lie well under it. Against 10 measured activation energies of H₂'s reaction with dangling bonds and of the H's loss, with zero-point terms, HSE06 was 0.35 eV off on average (16% of their size). That missed our marks, but beat predicting no change between like cases. The others' mean misses were: HISS 0.36 eV (17%), r²SCAN 0.39 eV (18%). At the Si and Ge of a channel, its barriers counted from H₂ in the gas were on average 0.33 eV too low (21%), and its energies to free an H atom 0.48 eV too high (18%). Some of the measured barriers count from H₂ dissolved in the oxide, which could move that first error by 0.1 eV (6%) either way. Those are all in Si, SiGe, SiC or SiO₂, and no other material's, passivant's or step's energy was checked."], "members": [{"member": "a dangling bond on Si, backed by three O, at H141, 2.6 Å into the amorphous SiO₂ from interface 1, Si(001) under SiO₂", "note": "In HSE06 the path passes a well of at least 0.51 eV, so it is more than one step, and only one of its tops was climbed.", "HSE06": 2.27, "HISS": 2.44, "r²SCAN": 2.26, "r²SCAN+rVV10": 2.26, "RPBE": 2.15}, {"member": "a dangling bond on Si, backed by two O and one Si, at H134, 0.9 Å into the amorphous SiO₂ from interface 1, Si(001) under SiO₂", "HSE06": 1.35, "HISS": 1.55, "r²SCAN": 1.31, "r²SCAN+rVV10": 1.31, "RPBE": 1.15}], "agreement": {"margin": 0.05, "all methods": {"on_each_member's_sign": {"agree": 2, "disagree": 0}, "on_each_pair's_order": {"agree": 1, "disagree": 0}}, "HISS against HSE06": {"on_each_member's_sign": {"agree": 2, "disagree": 0}, "on_each_pair's_order": {"agree": 1, "disagree": 0}, "mean_difference": 0.185, "mean_absolute_difference_as_percent_of_the_mean_size": 10.2, "mean_absolute_difference_in_changes_between_members_as_percent_of_their_mean_size": 3.3}, "r²SCAN against HSE06": {"on_each_member's_sign": {"agree": 2, "disagree": 0}, "on_each_pair's_order": {"agree": 1, "disagree": 0}, "mean_difference": -0.025, "mean_absolute_difference_as_percent_of_the_mean_size": 1.4, "mean_absolute_difference_in_changes_between_members_as_percent_of_their_mean_size": 3.3}, "r²SCAN+rVV10 against HSE06": {"on_each_member's_sign": {"agree": 2, "disagree": 0}, "on_each_pair's_order": {"agree": 1, "disagree": 0}, "mean_difference": -0.025, "mean_absolute_difference_as_percent_of_the_mean_size": 1.4, "mean_absolute_difference_in_changes_between_members_as_percent_of_their_mean_size": 3.3}, "RPBE against HSE06": {"on_each_member's_sign": {"agree": 2, "disagree": 0}, "on_each_pair's_order": {"agree": 1, "disagree": 0}, "mean_difference": -0.16, "mean_absolute_difference_as_percent_of_the_mean_size": 8.8, "mean_absolute_difference_in_changes_between_members_as_percent_of_their_mean_size": 8.7}}}, {"quantity": "the reaction energy, in eV", "methods_and_checks": ["Plane-wave PAW DFT, with waves that fade out about a cutoff of 510 eV and end at 561, the one k-point (¼, ¼, ¼) and 0.01 eV of Gaussian smearing. A learned potential proposed each route, and r²SCAN and HSE06 each relaxed its ends and its elastic band, unless a member's note says otherwise. The other hybrids are single points on HSE06's path, and the other functionals on r²SCAN's. Each member has its own lowest route, so the partner atoms can differ, as well as what the series changes. A route has a start and an end. Each is this route's own local minimum, with the reactants or the products side by side, and their lowest form can lie well under it. Against 10 measured activation energies of H₂'s reaction with dangling bonds and of the H's loss, with zero-point terms, HSE06 was 0.35 eV off on average (16% of their size). That missed our marks, but beat predicting no change between like cases. The others' mean misses were: HISS 0.36 eV (17%), r²SCAN 0.39 eV (18%). At the Si and Ge of a channel, its barriers counted from H₂ in the gas were on average 0.33 eV too low (21%), and its energies to free an H atom 0.48 eV too high (18%). Some of the measured barriers count from H₂ dissolved in the oxide, which could move that first error by 0.1 eV (6%) either way. Those are all in Si, SiGe, SiC or SiO₂, and no other material's, passivant's or step's energy was checked."], "members": [{"member": "a dangling bond on Si, backed by three O, at H141, 2.6 Å into the amorphous SiO₂ from interface 1, Si(001) under SiO₂", "note": "In HSE06 the path passes a well of at least 0.51 eV, so it is more than one step, and only one of its tops was climbed.", "HSE06": 0.24, "HISS": 0.19, "r²SCAN": 0.25, "r²SCAN+rVV10": 0.26, "RPBE": 0.46}, {"member": "a dangling bond on Si, backed by two O and one Si, at H134, 0.9 Å into the amorphous SiO₂ from interface 1, Si(001) under SiO₂", "HSE06": 0.38, "HISS": 0.43, "r²SCAN": 0.37, "r²SCAN+rVV10": 0.36, "RPBE": 0.41}], "agreement": {"margin": 0.05, "all methods": {"on_each_member's_sign": {"agree": 2, "disagree": 0}, "on_each_pair's_order": {"agree": 0, "disagree": 0, "too_close_to_tell": 1}}, "HISS against HSE06": {"on_each_member's_sign": {"agree": 2, "disagree": 0}, "on_each_pair's_order": {"agree": 1, "disagree": 0}, "mean_difference": 0.0, "mean_absolute_difference_as_percent_of_the_mean_size": 16.1, "mean_absolute_difference_in_changes_between_members_as_percent_of_their_mean_size": 71.4}, "r²SCAN against HSE06": {"on_each_member's_sign": {"agree": 2, "disagree": 0}, "on_each_pair's_order": {"agree": 1, "disagree": 0}, "mean_difference": 0.0, "mean_absolute_difference_as_percent_of_the_mean_size": 3.2, "mean_absolute_difference_in_changes_between_members_as_percent_of_their_mean_size": 14.3}, "r²SCAN+rVV10 against HSE06": {"on_each_member's_sign": {"agree": 2, "disagree": 0}, "on_each_pair's_order": {"agree": 1, "disagree": 0}, "mean_difference": 0.0, "mean_absolute_difference_as_percent_of_the_mean_size": 6.5, "mean_absolute_difference_in_changes_between_members_as_percent_of_their_mean_size": 28.6}, "RPBE against HSE06": {"on_each_member's_sign": {"agree": 2, "disagree": 0}, "on_each_pair's_order": {"agree": 0, "disagree": 0, "too_close_to_tell": 1}, "mean_difference": 0.125, "mean_absolute_difference_as_percent_of_the_mean_size": 40.3, "mean_absolute_difference_in_changes_between_members_as_percent_of_their_mean_size": 135.7}}}, {"quantity": "the top's height over the separated reactants, with the site neutral, any molecule in the gas and any carrier at the band edge of Si, in eV", "methods_and_checks": ["Plane-wave PAW DFT, with waves that fade out about a cutoff of 510 eV and end at 561, the one k-point (¼, ¼, ¼) and 0.01 eV of Gaussian smearing. A learned potential proposed each route, and r²SCAN and HSE06 each relaxed its ends and its elastic band, unless a member's note says otherwise. The other hybrids are single points on HSE06's path, and the other functionals on r²SCAN's. Each member has its own lowest route, so the partner atoms can differ, as well as what the series changes. A route has a start and an end. Each is this route's own local minimum, with the reactants or the products side by side, and their lowest form can lie well under it. Against 10 measured activation energies of H₂'s reaction with dangling bonds and of the H's loss, with zero-point terms, HSE06 was 0.35 eV off on average (16% of their size). That missed our marks, but beat predicting no change between like cases. The others' mean misses were: HISS 0.36 eV (17%), r²SCAN 0.39 eV (18%). At the Si and Ge of a channel, its barriers counted from H₂ in the gas were on average 0.33 eV too low (21%), and its energies to free an H atom 0.48 eV too high (18%). Some of the measured barriers count from H₂ dissolved in the oxide, which could move that first error by 0.1 eV (6%) either way. Those are all in Si, SiGe, SiC or SiO₂, and no other material's, passivant's or step's energy was checked."], "members": [{"member": "a dangling bond on Si, backed by three O, at H141, 2.6 Å into the amorphous SiO₂ from interface 1, Si(001) under SiO₂", "note": "In HSE06 the path passes a well of at least 0.51 eV, so it is more than one step, and only one of its tops was climbed.", "HSE06": 2.75, "HISS": 2.78, "r²SCAN": 2.47, "r²SCAN+rVV10": 2.15, "RPBE": 3.34}, {"member": "a dangling bond on Si, backed by two O and one Si, at H134, 0.9 Å into the amorphous SiO₂ from interface 1, Si(001) under SiO₂", "HSE06": 1.98, "HISS": 2.13, "r²SCAN": 1.64, "r²SCAN+rVV10": 1.31, "RPBE": 2.3}], "agreement": {"margin": 0.05, "all methods": {"on_each_member's_sign": {"agree": 2, "disagree": 0}, "on_each_pair's_order": {"agree": 1, "disagree": 0}}, "HISS against HSE06": {"on_each_member's_sign": {"agree": 2, "disagree": 0}, "on_each_pair's_order": {"agree": 1, "disagree": 0}, "mean_difference": 0.09, "mean_absolute_difference_as_percent_of_the_mean_size": 3.8, "mean_absolute_difference_in_changes_between_members_as_percent_of_their_mean_size": 15.6}, "r²SCAN against HSE06": {"on_each_member's_sign": {"agree": 2, "disagree": 0}, "on_each_pair's_order": {"agree": 1, "disagree": 0}, "mean_difference": -0.31, "mean_absolute_difference_as_percent_of_the_mean_size": 13.1, "mean_absolute_difference_in_changes_between_members_as_percent_of_their_mean_size": 7.8}, "r²SCAN+rVV10 against HSE06": {"on_each_member's_sign": {"agree": 2, "disagree": 0}, "on_each_pair's_order": {"agree": 1, "disagree": 0}, "mean_difference": -0.635, "mean_absolute_difference_as_percent_of_the_mean_size": 26.8, "mean_absolute_difference_in_changes_between_members_as_percent_of_their_mean_size": 9.1}, "RPBE against HSE06": {"on_each_member's_sign": {"agree": 2, "disagree": 0}, "on_each_pair's_order": {"agree": 1, "disagree": 0}, "mean_difference": 0.455, "mean_absolute_difference_as_percent_of_the_mean_size": 19.2, "mean_absolute_difference_in_changes_between_members_as_percent_of_their_mean_size": 35.1}}}]}